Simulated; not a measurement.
{"formula": "MgSiO3", "space_group": "C2/c", "property": "point defect", "of": {"defect": "Si on Mg's site", "site": ["Mg", "4e", 0, 0.0976, 0.25]}, "method": {"name": "DD-RSH-CAM supercell at one k-point, with the atoms held where r²SCAN left them after a search in PBEsol, and corrected for its size", "program": "VASP 6.6.1, with our DFT code for the band gap and the permittivities, and pydefect 0.10.1 for the correction", "known_error": "This sort of defect wasn't checked systematically, but donors' levels deeper than 0.1 eV were 0.4 eV from measured ones on average, and anion vacancies' 0.2 eV."}, "notes": ["Charges from +2 to 0 were calculated, in a supercell of 80 atoms whose images lie 10.1 Å apart. There, at one mean-value k-point, away from Γ, VASP relaxed twelve defect structures with PBEsol, and then, with r²SCAN, the best at each charge that the defect held. A relaxation stops, often at its first step in the second functional, once it is predicted to gain under 4 meV more in the first or 8 meV in the second, and that gain is counted. One that runs out of steps may have up to 50 meV left. The size correction (after Kumagai and Oba) uses a static permittivity of 6.0 to 7.0 by axis. Of two sites it is on the one that is lowest at a charge of +2, by 0.42 eV in PBEsol. Its other charges were started only there, and on another site its levels may differ.", "Only the nearest neighbours are listed, so longer bonds may be left out.", "In our tests on nine oxides of Zn, Cd or main-group metals, DD-RSH-CAM's gap was always wider than the measured one, by 0.7 eV on average. So this gap may be too wide, and levels may lie nearer one edge or both than is given.", "The remaining notes are on the crystal's structure and ground state.", "The gap in r²SCAN is typically 20 to 30% too narrow, by our tests."], "caution": "Some of these results are doubtful; see the notes after them.", "values": {"host_band_gap_eV": 9.08, "stable_charges": [2, 1, 0], "further_charges_may_be_stable": true, "transition_levels": [{"charges": "+2/+1", "above_valence_band_eV": 5.98, "below_conduction_band_eV": 3.1}, {"charges": "+1/0", "above_valence_band_eV": 6.25, "below_conduction_band_eV": 2.83}]}, "structure": {"cell": {"a": 10.064, "b": 8.719, "c": 5.309, "beta": 112.5}, "sites": [["Mg", "4e", 0, 0.0976, 0.25], ["Mg", "4e", 0, 0.7378, 0.25], ["Si", "8f", 0.2081, 0.4097, 0.2039], ["O", "8f", 0.1183, 0.0931, 0.6647], ["O", "8f", 0.1222, 0.2521, 0.1579], ["O", "8f", 0.1513, 0.4709, 0.8827]], "relaxed_in": "r²SCAN", "starting_structure": "a calculated one from the Materials Project"}, "ground_state": {"method": "r²SCAN", "program": "our DFT code", "energy_above_hull_meV_per_atom": 7, "magnetic_order": "none"}, "notes_on_the_results": {"notes": ["VASP then ran DD-RSH-CAM on three of the defect's structures and on the perfect cell, with the atoms held. Those are the states that were stable in r²SCAN or might become so, and the hybrid hasn't tested any other charge. The valence-band top is the perfect cell's highest level, moved by r²SCAN's step from its k-point to the true top, and the gap of 9.1 eV is DD-RSH-CAM's by our DFT code. DD-RSH-CAM's share of exact exchange falls from 100% at short range to 37% at long range, which is the inverse of the crystal's electronic permittivity, and is half way between at 0.3 Å.", "As the Fermi level rises through the gap, the defect's charge goes from +2 to +1, then 0. (+2/+1) lies 5.98 eV above the valence-band top and 3.10 eV below the conduction-band bottom. (+1/0) lies 6.25 eV above the valence-band top and 2.83 eV below the conduction-band bottom. No negative state was found to be stable in the gap.", "Counting from the valence-band top, the study from r²SCAN's energies, in HSE06's gap of 6.6 eV, has (+2/+1) at 4.52 eV; (+1/0) at 4.64 eV. That puts (+2/+1) 2.06 eV and (+1/0) 1.94 eV below HSE06's conduction-band bottom.", "At a charge of +2, it has 6 O at 1.78 to 1.93 Å, where Mg had 6 O at 2.01 to 2.19 Å. At a charge of +1, with one unpaired electron and 53% of the atoms' spin on one Si, it has 4 O at 1.70 to 1.97 Å, where Mg had 6 O at 2.01 to 2.19 Å (of which 2 O are now 2.67 to 2.70 Å away), and lies 0.3 Å off the site. At a charge of 0, it has 3 O at 1.80 to 2.05 Å, where Mg had 6 O at 2.01 to 2.19 Å (of which 3 O are now 2.29 to 2.86 Å away).", "At a charge of +1, DD-RSH-CAM leaves a force of 0.7 eV/Å, net of any in the perfect cell, on an atom, so that state might gain up to some tenths of an eV by relaxing.", "No run was made at a negative charge, since the search stops where PBEsol shows no level of the defect's own for more electrons, so such a state isn't ruled out.", "The remaining notes are on the crystal's structure and ground state.", "The crystal lies 7 meV per atom above another structure of this formula, a measured one (COD 1548551) in space group P2_1/c."]}, "run_times": {"this_property": ["Our DFT code, r²SCAN DFPT permittivity and Born charges with their ground state (20 atoms, 45 k-points, further k-points of its own for the field's response): 19 s on 4 vCPUs (AMD EPYC 9R45).", "Our DFT code, RPA@r²SCAN dielectric matrix at one q-point with its ground state (20 atoms, 3 k-points, 898 empty bands, 150 eV screening cutoff): 15 s on 16 vCPUs (AMD EPYC).", "Our DFT code, DD-RSH-CAM single point (20 atoms, 30 k-points): 56 s on 16 vCPUs (AMD EPYC).", "Our DFT code, DD-RSH-CAM's screened stand-in single point with band energies (20 atoms, 30 k-points, bands at 1 k-point): 64 s on 16 vCPUs (AMD EPYC).", "Our DFT code, r²SCAN single point (20 atoms, 45 k-points): 10 s on 4 vCPUs (AMD EPYC 7R43).", "Our DFT code, HSE06 single point with band energies (20 atoms, 30 k-points, bands at 1 k-point): 41 s on 16 vCPUs (AMD EPYC).", "Our DFT code, r²SCAN single point with band energies (20 atoms, 100 k-points, bands at 4 k-points): 12 s on 4 vCPUs (AMD EPYC).", "Our DFT code, r²SCAN DFPT Γ-point phonons, permittivity and Born charges with their ground state (20 atoms, 45 k-points, further k-points of its own for the field's response): 2.0 min on 4 vCPUs (Intel Xeon Platinum 8488C).", "pydefect, finite-size charge corrections, 11 runs: 2 to 3 s each on 4 vCPUs, summing to 31 s.", "Its runs, timed or not, include those on the perfect crystal, and the semilocal search for the defect's structures."]}}